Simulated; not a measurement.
{"formula": "Y2MgAu2", "space_group": "P4/mbm", "property": "Mössbauer parameters", "of": {"nucleus": "197Au"}, "method": {"name": "r²SCAN", "program": "dft", "known_error": "Those of linear gold(I) were 11 to 38% too small, and those of square-planar gold(III) up to 1.9 mm/s off, most of all where the measured one is near zero."}, "notes": ["Spin–orbit coupling is left out, which can move the gradients at and beside Au. In our tests it moved some heavy elements' by next to nothing, and Bi's in Bi₂Se₃ by over half.", "The line was fitted to shifts from −1.47 to +2.45 mm/s, so one outside that range may be further off."], "structure": {"cell": {"a": 7.898, "c": 3.792}, "sites": [["Y", "4g", 0.1654, 0.6654, 0], ["Mg", "2b", 0, 0, 0.5], ["Au", "4h", 0.366, 0.866, 0.5]], "relaxed_in": "r²SCAN", "starting_structure": "a calculated one, made by putting other elements into a structure from the Materials Project or the Crystallography Open Database and relaxing it with the learned potential PET-OMat"}, "values": {"sites": {"Au": {"isomer_shift_mm_per_s": null, "quadrupole_splitting_mm_per_s": 2.18, "Vzz_1e21_V_per_m2": 20.5, "asymmetry": 0.14, "Vzz_axis": "along c"}}}, "ground_state": {"method": "r²SCAN", "program": "dft", "energy_above_hull_meV_per_atom": 18, "magnetic_order": "none"}, "notes_on_the_results": {"notes": ["The parameters are for atoms at rest. Velocities are for the γ ray of 77.3 keV. The splitting has the sign of eQVzz, for the ground level's tabulated quadrupole moment Q of +547 mb (Stone, IAEA, INDC(NDS)-0833, 2021).", "At Au the isomer shift comes out as +6.79 mm/s.", "By Löwdin's projections in the DFT code, Au's d orbitals hold 9.61 electrons, and dxy + dx²−y² − (dxz + dyz)/2 − dz² is +0.01, with z along the axis of Vzz. These counts move charge from anions to cations, so they compare only between sites with like neighbours, and to about 0.03 electron. A positive imbalance makes Vzz more positive, but uneven p orbitals, which aren't counted, often outweigh it.", "The isomer shift is against a source in Pt, from the density at the nucleus by a straight line that is fitted to the measured shifts of 12 sites. It misses those by nearly a fifth of their range, so the shift isn't given as a value."]}, "run_times": {"this_property": ["r²SCAN single point with electric field gradients (10 atoms, 1,664 k-points): 3.2 min on 4 vCPUs (Intel Xeon).", "r²SCAN single point with electric field gradients on a coarser k-mesh as a check (10 atoms, 792 k-points): 34 s on 4 vCPUs (Intel Xeon).", "r²SCAN single point (10 atoms, 400 k-points): 31 s on 4 vCPUs (AMD EPYC).", "Together these used 17 vCPU-minutes."]}}